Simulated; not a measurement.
{"formula": "Mg2Pd8Pt3", "space_group": "P-1", "property": "Bader charges", "method": {"name": "r²SCAN, with Bader's analysis of the density", "program": "our DFT code", "known_error": "In our tests on over 100 crystals, our DFT code's and VASP's mean charges of an element differed by 0.01 e in the median, and by about 0.3 e at most, in perchlorates, where our DFT code's match a calculation with all the electrons."}, "notes": ["Sites are numbered by element in the order of the structure's list, and are given only where an element's atoms differ by 0.05 e or more.", "A Bader charge is not an oxidation state: in a salt it's usually smaller, and in an alloy it also counts how the atoms share the space.", "Our own script averages the atoms' charges, and gives any maximum of the density on a bond between two like atoms of a non-metal or metalloid to those atoms.", "Electrons between the atoms, as in an electride, count as an atom's unless the density has a maximum there.", "The values leave out spin–orbit coupling."], "structure": {"cell": {"a": 4.775, "b": 6.239, "c": 7.315, "alpha": 94.76, "beta": 108.27, "gamma": 105.1}, "sites": [["Mg", "2i", 0.1541, 0.3085, 0.7693], ["Pd", "2i", 0.082, 0.1581, 0.3881], ["Pd", "2i", 0.2299, 0.4596, 0.1526], ["Pd", "2i", 0.3085, 0.6172, 0.5402], ["Pd", "2i", 0.4631, 0.9222, 0.3076], ["Pt", "1a", 0, 0, 0], ["Pt", "2i", 0.3845, 0.7723, 0.9235]], "relaxed_in": "r²SCAN", "starting_structure": "a calculated one from the Alexandria database"}, "values": {"mean_charges_e": {"Mg": 1.63, "Pd": -0.24, "Pt": -0.43}, "charges_of_unlike_sites_e": {"Pd1": -0.23, "Pd2": -0.29, "Pd3": -0.24, "Pd4": -0.22}, "mean_basin_volumes_Å3": {"Mg": 5.2, "Pd": 16.5, "Pt": 18.1}}, "ground_state": {"method": "r²SCAN", "program": "our DFT code", "energy_above_hull_meV_per_atom": 32, "magnetic_order": "none"}, "run_times": {"this_property": ["Our DFT code, r²SCAN single point with Bader charges (13 atoms, 528 k-points): 38 s on 16 vCPUs (AMD EPYC)."]}}